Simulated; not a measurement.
{"material": "amorphous SiO₂/largely crystalline HfO₂ with an oxide layer of 50% B and 50% Mo", "family": "dipole layers between amorphous silica and largely crystalline hafnia", "design": {"dopant": "Mo", "codopant": "B", "share": 50}, "added_cations_1e14_per_cm2": {"B": 3.63, "Mo": 3.63}, "method": "Learned potentials made this structure. NEP89 quenched the two films, and PET-MAD relaxed them, and then, with every mass set to 25 u, melted the middle of the stack at 5000 K, held it at 3200 K for 4.5 ps, cooled it to 1400 K in 9 ps and then to 100 K, and relaxed it. r²SCAN at 500 eV (PAW, Γ point, dipole correction) then relaxed it for up to 12 steps, towards 0.12 eV/Å. Atoms tagged 0 stayed where the potentials put them, and those tagged 2 moved as one body. The undoped stacks' and crystalline oxides' values were calculated beforehand in the DFT code, with the same PAW files. A threshold shift is the vacuum step of a blank, which is the same stack with a layer of HfO₂, less this stack's.", "check_against_measurements": "This method missed its check: for six elements, differences between mean shifts were 0.32 V off, where 0.25 was allowed and predicting no change gives 0.44. That supports a large change's direction, and not its size. The other quantities are unchecked. No measured shift was compared for B. No measured shift was compared for Mo.", "limits": "There is no silicon channel, gate metal or fixed charge, and the layer was put at the interface by hand. The potentials have no explicit long-range electrostatics. PET-MAD's energies favour large dipoles more than r²SCAN's do, so it probably exaggerates differences between layers. The slab's free faces can set its gap. The melt's height is fixed by an assumed volume for each oxide, which the added thickness mostly repeats.", "note": "This is one small glass. Its step scatters from glass to glass by 0.6 to 1.2 V, depending on the layer, so only the mean of many is a prediction. A state's shares are as the DFT code divides it among the atoms, and another division would give other shares.", "zero_of_the_shifts": "The blank only adds HfO₂ to HfO₂, which should shift nothing, yet its vacuum step lies 0.26 ± 0.05 V from that of the stack with no layer, for an unknown cause. So the zero of these shifts is unsure by about that much, and those from the blank were mostly more negative than the measured ones. This layer's mean shift is negative from the blank and positive from the stack with no layer, so the calculation doesn't show which way it moves a threshold.", "threshold_shift_of_all_cells_V": {"mean": -0.224, "standard_error": 0.072, "cells": 122, "mean_from_the_stack_with_no_layer": 0.048}, "r2SCAN": {"vacuum_step_hafnia_less_silica_eV": -1.598, "slab_gap_eV": 2.37, "highest_filled_state_shares": {"O": 0.95, "Si": 0.0, "Hf": 0.05, "Mo": 0.0, "B": 0.0}, "lowest_empty_state_shares": {"O": 0.37, "Si": 0.0, "Hf": 0.03, "Mo": 0.58, "B": 0.02}, "threshold_shift_V": 0.247, "largest_force_left_eV_per_angstrom": 0.054, "dopants": {"B": {"effective_coordination_number": 2.95, "oxygen_bond_angstrom": 1.363, "share_of_its_oxygens_on_Si": 0.17, "share_of_its_oxygens_on_Hf": 0.33}, "Mo": {"effective_coordination_number": 3.91, "oxygen_bond_angstrom": 1.791, "share_of_its_oxygens_on_Si": 0.0, "share_of_its_oxygens_on_Hf": 0.56}}, "Si_O_Si_bridges": 47, "oxygens_on_one_Si": 2, "O_O_bonds": 0}, "structure_from_the_learned_potentials": {"cell_angstrom": [10.5, 10.5, 30.0], "elements": "O O O O Si O O Si O Si O Si O O O O O Si Si O O Si Si Si O Si O O O Si O O O Si Si O O O Si O Si O O Si O Si O O Si O O O O O Si O O O O O O Si O Si Si O O O Si O O Si O O Hf O O O O O Hf O Hf Hf O O O Hf Hf O Hf Hf O O Hf Hf O O O O O O O O O Hf O O Hf Hf O O O O O O O Hf O O O Hf Hf Hf O Hf Hf O O O Hf O O O Hf O O O Hf O Hf O Hf O O O Mo Mo O O O O B O B O O Mo O O O B O O O O O Mo B O", "tags": "11101010110011101010101001111111010100000111000000000001100111001111000111221212221211212222211111112212122121221211212111211122221221122111212211111111111111111111111111", "positions_angstrom": [[2.437, 5.85, 11.685], [7.738, 8.215, 9.978], [9.886, 2.162, 12.332], [5.884, 2.443, 5.712], [0.828, 1.685, 11.739], [0.564, 1.267, 5.627], [7.169, 2.095, 12.101], [8.22, 1.629, 8.512], [8.918, 6.006, 9.409], [3.657, 5.386, 10.707], [4.979, 0.571, 7.477], [3.121, 4.092, 7.895], [6.583, 10.048, 11.73], [0.492, 9.386, 9.898], [0.875, 8.007, 12.118], [8.508, 2.124, 5.472], [9.163, 9.521, 11.778], [9.2, 8.319, 6.089], [1.463, 8.304, 9.192], [8.0, 7.351, 5.483], [5.7, 1.104, 9.936], [5.835, 0.018, 8.73], [7.7, 8.899, 11.471], [1.862, 1.843, 8.989], [3.276, 1.653, 5.843], [4.336, 7.838, 9.27], [8.549, 1.474, 10.068], [3.152, 4.964, 9.238], [10.228, 5.684, 11.719], [1.029, 6.575, 11.365], [8.75, 3.806, 10.671], [1.03, 6.852, 9.765], [7.012, 6.582, 7.76], [8.869, 5.367, 10.879], [3.934, 6.487, 6.382], [2.977, 8.603, 9.699], [9.583, 1.3, 7.709], [5.411, 6.386, 5.687], [4.66, 1.943, 6.662], [0.157, 7.94, 5.44], [6.974, 6.236, 6.159], [1.018, 0.135, 12.164], [3.194, 1.951, 9.938], [8.59, 2.394, 11.378], [1.915, 0.639, 7.897], [9.534, 1.0, 6.105], [1.792, 3.168, 8.027], [2.84, 7.321, 5.522], [8.152, 7.243, 8.72], [7.395, 0.229, 8.324], [2.162, 9.77, 5.636], [4.149, 7.168, 7.823], [7.429, 4.682, 5.84], [3.195, 5.057, 6.607], [1.643, 8.293, 6.019], [3.451, 7.26, 16.876], [4.643, 6.674, 10.4], [9.048, 9.944, 5.838], [7.467, 2.858, 7.754], [7.532, 5.769, 11.657], [4.227, 4.012, 11.372], [6.041, 1.054, 11.517], [4.41, 3.12, 7.751], [1.981, 0.748, 6.252], [3.565, 2.51, 11.434], [0.698, 1.806, 10.108], [5.435, 9.015, 9.123], [2.13, 2.523, 12.232], [7.337, 3.072, 6.146], [9.196, 7.953, 7.692], [1.437, 8.235, 7.616], [0.247, 9.378, 11.514], [7.688, 6.548, 17.67], [4.66, 5.498, 18.733], [2.133, 0.482, 24.132], [0.381, 6.88, 24.556], [7.133, 3.17, 20.761], [2.137, 9.728, 22.548], [7.277, 0.518, 20.662], [5.634, 9.736, 22.545], [9.132, 0.483, 24.13], [5.634, 7.208, 22.745], [9.131, 10.048, 20.464], [5.633, 0.485, 24.129], [9.754, 6.077, 19.757], [6.55, 8.418, 15.871], [5.633, 1.958, 22.739], [3.735, 1.773, 18.803], [7.385, 8.322, 23.028], [7.384, 4.44, 24.501], [5.633, 5.735, 24.133], [0.385, 3.068, 23.03], [3.885, 4.439, 24.505], [0.402, 0.58, 20.726], [8.045, 7.006, 19.502], [0.5, 2.03, 19.244], [5.982, 3.085, 16.075], [6.617, 6.087, 20.465], [7.999, 3.575, 18.06], [1.954, 0.732, 18.831], [0.384, 4.438, 24.502], [9.134, 7.204, 22.736], [9.116, 1.295, 19.088], [7.387, 6.882, 24.555], [7.421, 8.577, 20.849], [7.384, 3.072, 23.028], [2.134, 7.201, 22.742], [0.522, 8.545, 20.911], [3.882, 8.32, 23.032], [7.197, 1.907, 19.232], [7.384, 9.69, 24.503], [0.382, 9.687, 24.499], [8.047, 2.006, 15.705], [2.134, 1.951, 22.741], [3.904, 0.532, 20.479], [3.99, 8.415, 20.788], [3.882, 6.881, 24.56], [5.651, 4.465, 20.412], [9.135, 1.954, 22.741], [8.989, 4.832, 15.755], [3.856, 3.524, 20.9], [2.103, 4.447, 20.455], [3.883, 3.071, 23.03], [3.825, 7.412, 18.905], [5.721, 5.75, 16.161], [2.114, 9.921, 20.444], [2.133, 5.731, 24.134], [5.633, 4.486, 22.547], [3.883, 1.631, 24.556], [3.885, 9.689, 24.505], [7.72, 6.688, 15.71], [7.383, 1.632, 24.554], [9.131, 9.731, 22.545], [5.594, 8.581, 18.618], [5.63, 9.785, 20.389], [9.135, 4.481, 22.544], [0.384, 1.629, 24.56], [0.483, 3.32, 20.796], [0.513, 7.433, 19.091], [7.347, 7.874, 12.663], [9.133, 5.734, 24.128], [3.496, 1.48, 16.845], [0.385, 8.317, 23.027], [2.136, 4.48, 22.549], [3.463, 4.302, 16.489], [1.284, 7.712, 15.059], [8.961, 3.334, 16.625], [6.192, 9.713, 16.997], [9.322, 8.672, 19.028], [0.034, 2.83, 17.206], [0.388, 7.131, 17.147], [4.158, 9.705, 16.683], [7.31, 6.512, 12.783], [9.433, 7.567, 15.302], [3.303, 0.265, 16.343], [3.913, 8.098, 14.237], [7.108, 5.945, 13.969], [2.92, 8.371, 15.549], [7.705, 10.203, 17.588], [4.627, 1.521, 12.183], [2.318, 10.234, 15.539], [0.147, 7.462, 15.867], [2.232, 8.676, 18.835], [2.207, 6.246, 19.657], [6.068, 0.707, 15.799], [5.427, 3.166, 18.674], [2.252, 3.241, 18.88], [5.02, 4.462, 17.064], [6.633, 1.937, 15.818], [5.617, 0.649, 18.665]]}, "structure_after_r2SCAN": {"cell_angstrom": [10.5, 10.5, 30.0], "elements": "O O O O Si O O Si O Si O Si O O O O O Si Si O O Si Si Si O Si O O O Si O O O Si Si O O O Si O Si O O Si O Si O O Si O O O O O Si O O O O O O Si O Si Si O O O Si O O Si O O Hf O O O O O Hf O Hf Hf O O O Hf Hf O Hf Hf O O Hf Hf O O O O O O O O O Hf O O Hf Hf O O O O O O O Hf O O O Hf Hf Hf O Hf Hf O O O Hf O O O Hf O O O Hf O Hf O Hf O O O Mo Mo O O O O B O B O O Mo O O O B O O O O O Mo B O", "tags": "11101010110011101010101001111111010100000111000000000001100111001111000111221212221211212222211111112212122121221211212111211122221221122111212211111111111111111111111111", "positions_angstrom": [[2.481, 5.898, 11.678], [7.695, 8.222, 9.965], [9.865, 2.189, 12.304], [5.884, 2.443, 5.712], [0.798, 1.681, 11.725], [0.564, 1.267, 5.627], [7.144, 2.057, 12.116], [8.22, 1.629, 8.512], [8.859, 6.044, 9.528], [3.678, 5.385, 10.7], [4.979, 0.571, 7.477], [3.121, 4.092, 7.895], [6.529, 10.036, 11.691], [0.488, 9.371, 9.891], [0.803, 7.977, 12.109], [8.508, 2.124, 5.472], [9.128, 9.524, 11.749], [9.2, 8.319, 6.089], [1.463, 8.29, 9.191], [8.0, 7.351, 5.483], [5.692, 1.12, 9.924], [5.835, 0.018, 8.73], [7.66, 8.903, 11.457], [1.862, 1.843, 8.989], [3.276, 1.653, 5.843], [4.342, 7.828, 9.272], [8.543, 1.495, 10.067], [3.147, 4.957, 9.244], [10.32, 5.565, 11.698], [1.043, 6.554, 11.35], [8.606, 3.832, 10.698], [1.017, 6.837, 9.752], [7.012, 6.582, 7.76], [8.871, 5.364, 10.987], [3.934, 6.487, 6.382], [2.973, 8.564, 9.723], [9.583, 1.3, 7.709], [5.411, 6.386, 5.687], [4.66, 1.943, 6.662], [0.157, 7.94, 5.44], [6.974, 6.236, 6.159], [0.972, 0.128, 12.156], [3.185, 1.952, 9.942], [8.545, 2.404, 11.382], [1.915, 0.639, 7.897], [9.534, 1.0, 6.105], [1.792, 3.168, 8.027], [2.84, 7.321, 5.522], [8.152, 7.243, 8.72], [7.395, 0.229, 8.324], [2.162, 9.77, 5.636], [4.149, 7.168, 7.823], [7.429, 4.682, 5.84], [3.195, 5.057, 6.607], [1.643, 8.293, 6.019], [3.34, 7.386, 17.204], [4.686, 6.653, 10.379], [9.048, 9.944, 5.838], [7.467, 2.858, 7.754], [7.703, 5.742, 12.008], [4.215, 4.003, 11.383], [6.008, 1.047, 11.507], [4.41, 3.12, 7.751], [1.981, 0.748, 6.252], [3.54, 2.507, 11.438], [0.689, 1.801, 10.097], [5.417, 9.022, 9.119], [2.104, 2.511, 12.229], [7.337, 3.072, 6.146], [9.196, 7.953, 7.692], [1.437, 8.235, 7.616], [0.209, 9.365, 11.498], [7.515, 6.478, 18.087], [4.556, 5.504, 19.098], [1.958, 0.384, 24.513], [0.205, 6.782, 24.938], [6.939, 3.068, 21.145], [1.961, 9.63, 22.929], [7.116, 0.443, 21.042], [5.458, 9.638, 22.926], [8.957, 0.385, 24.511], [5.458, 7.111, 23.126], [8.975, 9.991, 20.855], [5.458, 0.387, 24.51], [9.657, 6.011, 20.118], [6.481, 8.454, 16.401], [5.458, 1.861, 23.12], [3.591, 1.845, 19.388], [7.209, 8.224, 23.409], [7.208, 4.342, 24.882], [5.458, 5.637, 24.514], [0.209, 2.97, 23.411], [3.709, 4.341, 24.886], [0.253, 0.513, 21.118], [7.926, 6.933, 19.905], [0.342, 1.983, 19.633], [5.808, 3.076, 16.435], [6.59, 5.945, 20.917], [7.866, 3.493, 18.425], [1.862, 0.74, 19.283], [0.208, 4.34, 24.883], [8.958, 7.106, 23.117], [8.978, 1.248, 19.548], [7.211, 6.784, 24.936], [7.249, 8.498, 21.229], [7.209, 2.974, 23.409], [1.958, 7.103, 23.123], [0.358, 8.476, 21.292], [3.707, 8.222, 23.413], [7.043, 1.819, 19.592], [7.208, 9.592, 24.884], [0.206, 9.59, 24.88], [7.877, 2.014, 16.008], [1.958, 1.853, 23.122], [3.735, 0.487, 20.989], [3.831, 8.338, 21.158], [3.706, 6.783, 24.941], [5.518, 4.408, 20.794], [8.959, 1.856, 23.122], [8.842, 4.836, 16.182], [3.666, 3.423, 21.218], [1.892, 4.426, 20.836], [3.707, 2.973, 23.411], [3.67, 7.393, 19.241], [5.608, 5.73, 16.476], [1.959, 9.873, 20.845], [1.958, 5.633, 24.515], [5.457, 4.389, 22.928], [3.707, 1.533, 24.937], [3.709, 9.591, 24.886], [7.607, 6.673, 16.11], [7.207, 1.534, 24.935], [8.956, 9.634, 22.926], [5.441, 8.581, 19.001], [5.455, 9.737, 20.801], [8.959, 4.383, 22.925], [0.208, 1.531, 24.941], [0.313, 3.25, 21.197], [0.381, 7.397, 19.46], [7.304, 7.932, 12.688], [8.958, 5.636, 24.509], [3.416, 1.632, 17.386], [0.209, 8.219, 23.408], [1.96, 4.382, 22.93], [3.319, 4.388, 16.859], [1.115, 7.925, 15.478], [8.812, 3.288, 16.98], [6.005, 9.775, 17.432], [9.167, 8.624, 19.402], [-0.138, 2.717, 17.564], [0.288, 7.096, 17.513], [4.02, 9.834, 17.148], [7.365, 6.611, 13.006], [9.275, 7.656, 15.762], [3.185, 0.444, 16.858], [3.73, 8.393, 14.62], [7.099, 6.196, 14.253], [2.758, 8.575, 15.959], [7.467, 10.424, 18.061], [4.596, 1.508, 12.175], [2.187, 10.436, 16.055], [0.01, 7.549, 16.277], [2.072, 8.665, 19.207], [2.082, 6.223, 20.03], [5.907, 0.701, 16.145], [5.316, 3.168, 19.034], [2.023, 3.27, 19.26], [4.884, 4.47, 17.413], [6.466, 1.937, 16.156], [5.375, 0.635, 19.144]]}, "run_times": ["melt and quench of 2 cells with the learned potential PET-MAD, 64 runs (170 atoms): 2,168 to 5,358 s each on 4 vCPUs (AMD EPYC, Intel Xeon).", "r²SCAN relaxation, 128 runs (170 atoms): 112 to 1,341 s each on 16 vCPUs (AMD EPYC, Intel Xeon).", "HSE06 single point, 4 runs (170 atoms): 652 to 922 s each on 16 vCPUs (AMD EPYC, Intel Xeon)."]}